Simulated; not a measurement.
{"formula": "SrZnF5", "space_group": "C2/c", "property": "band gap", "method": {"name": "HSE06, without phonons or spin–orbit coupling", "program": "dft", "known_error": "We have no test on such magnets, and in our tests on 44 magnetic insulators of 3d metals HSE06 missed the measured gap by 0.7 eV on average."}, "notes": ["Whether the gap is direct is judged in the zone of the magnetic cell, which is twice as large as the crystal's primitive cell and folds its bands.", "The remaining notes are on the crystal's structure and ground state.", "r²SCAN can choose the wrong magnetic order, or give one to a crystal that really has none."], "values": {"band_gap_eV": 1.42, "gap_type": "direct", "least_direct_gap_eV": 1.42, "sizes_of_the_largest_moments_within_atomic_spheres_μB": {"Zn": 0.34, "F": 0.2}}, "structure": {"cell": {"a": 9.33, "b": 6.565, "c": 8.013, "beta": 115.43}, "sites": [["Sr", "4e", 0, 0.4487, 0.25], ["Zn", "4a", 0, 0, 0], ["F", "4e", 0, 0.069, 0.25], ["F", "8f", 0.008, 0.291, 0.9721], ["F", "8f", 0.2166, 0.013, 0.6098]], "relaxed_in": "r²SCAN", "starting_structure": "a calculated one from the Alexandria database"}, "ground_state": {"method": "r²SCAN", "program": "dft", "energy_above_hull_meV_per_atom": 59, "band_gap_eV": 0.22, "magnetic_order": "antiferromagnetic"}, "run_times": {"this_property": ["HSE06 single point with band energies, 2 runs (28 atoms, 24 k-points, spin-polarised): 57 s (bands at 7 k-points) and 1.7 min (bands at 14 k-points) on 32 vCPUs (AMD EPYC)."]}}